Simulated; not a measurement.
{"formula": "LuCrO2", "space_group": "P2/c", "property": "effective masses", "method": {"name": "r²SCAN+U without spin–orbit coupling or phonons, as the bare bands' conductivity masses, averaged over each edge's carriers at 300 K", "program": "The DFT code and BoltzTraP2 26.3.1", "known_error": "We have no test on magnets, whose masses depend strongly on the functional and the U."}, "notes": ["A carrier's mass is the harmonic mean over directions.", "The distance to the next band is the least at one k-point, among the states within 0.1 eV of the edge.", "r²SCAN puts lutetium's filled 4f level too high, so it may form the valence top here or mix into it, where a real crystal's doesn't.", "The moments are held in their order, which a real crystal may have lost at 300 K. Another order, even of nearly the same energy, can halve or double a heavy mass.", "These masses can depend strongly on the U, and with the same U two codes differed by a quarter in one of our tests. Real carriers in such a crystal may hop as small polarons, which are left out.", "The remaining notes are on the crystal's structure and ground state.", "A non-collinear magnetic order, of which none was calculated, may be lower.", "In our tests on oxides, the gap in r²SCAN with a U missed measured ones by 0.5 eV on average, and was about as often too wide as too narrow.", "r²SCAN+U can choose the wrong magnetic order, or give one to a crystal that really has none."], "caution": "Some of these results are doubtful; see the notes after them.", "values": {"electron_mass_mₑ": 0.41, "electron_masses_by_direction_mₑ": {"along c": 0.21, "along b": 0.43, "normal to the bc plane": 8.2}, "electron_density_of_states_mass_mₑ": 1.3, "effective_density_of_conduction_states_at_300_K_per_cm3": 3.7e+19, "distance_to_the_next_conduction_band_of_its_spin_eV": 0.42, "hole_mass_mₑ": 0.85, "hole_masses_by_direction_mₑ": {"along b": 0.43, "at 13° from c": 1.1, "at 13° from the normal to the bc plane": 3.2}, "hole_density_of_states_mass_mₑ": 1.1, "effective_density_of_valence_states_at_300_K_per_cm3": 2.8e+19, "distance_to_the_next_valence_band_of_its_spin_eV": 0.4}, "structure": {"cell": {"a": 6.365, "b": 3.387, "c": 5.868, "beta": 107.86}, "sites": [["Lu", "2e", 0, 0.2493, 0.25], ["Cr", "2f", 0.5, 0.719, 0.25], ["O", "4g", 0.1755, 0.2514, 0.6417]], "relaxed_in": "r²SCAN+U (U = 1 eV on Cr)", "starting_structure": "a calculated one from the Alexandria database"}, "ground_state": {"method": "r²SCAN+U", "program": "dft", "energy_above_hull_meV_per_atom": 236, "magnetic_order": "antiferromagnetic"}, "notes_on_the_results": {"notes": ["The real crystal may be a metal, without these band edges.", "The magnetic cell is twice as large as the crystal's primitive cell. That folds the bands, so the next band can be the same one, brought from another wavevector.", "The remaining notes are on the crystal's structure and ground state.", "The crystal's relaxation began in space group R-3m with 4 atoms in the primitive cell, and didn't keep that symmetry.", "The lowest calculated mixture of competing phases rests on the fitted energy of Cr, with which that metal's compounds are usually off by 0.1 eV for each of its atoms, and seldom by over 0.3. Alloys and other metal-rich compounds of Cr are left out in r²SCAN+U, and one of them might lower the mixture."]}, "run_times": {"this_property": ["r²SCAN+U single point with band energies, 7 runs (16 atoms, 160 k-points, spin-polarised): from 18 s (bands at 94 k-points) to 3.0 min (bands at 284 k-points) on 16 vCPUs, summing to 9.6 min.", "BoltzTraP2, band interpolation and Boltzmann transport (16 atoms, 8 bands, 677 irreducible k-points): 34 s on 4 vCPUs (AMD EPYC).", "Together these used 2.6 vCPU-hours."]}}